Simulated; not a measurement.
{"formula": "LaY2Ni", "space_group": "P4/mmm", "property": "optical response and colour of a metal", "method": {"name": "r²SCAN", "program": "dft", "known_error": "In our tests on 21 metals, its reflectance near 633 nm missed the measured one by 4 percentage points in the median, but by 19 to 28 in copper, TiN and AuAl₂, and in an earlier test by 38 in VN."}, "notes": ["The spectrum is that of independent particles, without local fields or spin–orbit coupling. The free electrons' damping isn't calculated, but taken as 0.1 eV. The transitions between bands are smeared by 0.1 eV, and their lifetimes, which would smooth peaks and dips, are left out.", "A reflectance is a flat surface's at normal incidence, and the colour is that of its mirror reflection in daylight. They and ε are means over polarisations. The film is free-standing and has that mean ε, and the sunlight is AM1.5G. The sphere is far smaller than the wavelength, and a value for a range is a mean over photon energy. The dip is the lowest clear local minimum from 390 to 750 nm, and its place is only rough.", "r²SCAN misplaces the f levels of La, so the transitions from or to them are unreliable.", "The lowest plasmon is taken as the first energy at which ε₁ rises through zero with an ε₂ under 2, or under 5 if that zero is sharp. The strongest peak of energy loss can lie far higher. Over 8 eV ε₁ often grazes zero, so the plasmon can be many eV wide, and another zero could have counted. Its energy hasn't been tested against measurement."], "structure": {"cell": {"a": 3.451, "c": 9.142}, "sites": [["La", "1a", 0, 0, 0], ["Y", "2h", 0.5, 0.5, 0.3255], ["Ni", "1b", 0, 0, 0.5]], "relaxed_in": "r²SCAN", "starting_structure": "a calculated one from the Alexandria database"}, "values": {"unscreened_plasma_energy_of_free_electrons_eV": 4.15, "least_unscreened_plasma_energy_over_polarisations_eV": 3.3, "polarisation_of_plasmon_and_onset": "across c", "lowest_plasmon_eV": 11.5, "interband_onset_eV": null, "reflectance_percent": {"450 nm": 54, "550 nm": 60, "633 nm": 61, "650 nm": 62}, "permittivity_at_633_nm": {"ε1": -7.5, "ε2": 16}, "dip_in_reflectance": {"wavelength_nm": 570, "reflectance_percent": 58}, "interband_ε2": {"0.5 eV": 45, "0.75 eV": 30, "1 eV": 30, "1.25 eV": 30, "1.5 eV": 28, "2 eV": 16, "3 eV": 8.5, "5 eV": 5.8}, "plasmonic_quality_−ε1/ε2_at_633_nm": 0.46, "colour_CIELAB": {"L*": 82, "a*": -3, "b*": 5, "C*": 6}, "sunlight_absorbed_by_an_opaque_piece_percent": 38, "daylight_through_a_10_nm_film_percent": 27, "width_of_hyperbolic_range_eV": 0.0, "absorption_of_a_small_sphere_in_water_um2_per_um3": {"400 to 700 nm": 22, "700 to 1350 nm": 5.0}, "mean_interband_ε2_from_800_to_2500_nm": 31}, "ground_state": {"method": "r²SCAN", "program": "dft", "energy_above_hull_meV_per_atom": 69, "magnetic_order": "none"}, "notes_on_the_results": {"notes": ["The free electrons' plasma energy is 4.15 eV (4.5 across c and 3.3 along c). The plasmon is given for light polarised across c, where the crystal conducts best. With the transitions between bands, the lowest plasmon lies at 11.50 eV, where that polarisation's ε₁ rises through zero and ε₂, with the free electrons' part, is 0.52.", "For light polarised across c, the ε₂ of the transitions between bands is already over 1 at 0.3 eV, the lowest energy that is looked at, so no onset is given. A clear window, in which it stays under 1 just above the plasmon, is looked for only where the plasmon lies under 5 eV.", "At 633 nm, depending on the polarisation, it reflects 59% across c and 65% along c, a contrast of 6 points.", "The absorption of a small sphere of it in water has no strong, clear peak between 0.5 and 5 eV, but rises to 92 μm² per μm³ by 5 eV. The sphere's plasmon needs ε₁ near −3.5 and a small ε₂.", "From 0.65 eV to 1.30 eV, ε₁ is negative for one polarisation and positive for another. But to count as hyperbolic it has to be larger in size than ε₂ in both, and no such range is 0.05 eV wide. Within that stretch it comes nearest at 1.08 eV, where ε is −7.4 + 29i across c and 6.1 + 38i along c.", "The remaining notes are on the crystal's structure and ground state.", "Another structure of this formula, one from Alexandria in space group Pnma, lies 63 meV per atom below the crystal."]}, "run_times": {"this_property": ["r²SCAN single point with independent-particle optics (4 atoms, 588 k-points, 147-point k-mesh for the optics, 86 bands, k·p interpolation between the k-points): 44 s on 4 vCPUs (Intel Xeon)."]}}